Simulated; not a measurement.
{"formula": "Rb2CeNdSe4", "space_group": "P2/m", "property": "orbital make-up of the electronic states", "method": {"name": "r²SCAN+rVV10, with Löwdin's projections of the states", "program": "our DFT code", "known_error": "In our tests on 61 crystals, our DFT code and VASP agreed within 0.05 eV on a centre and 1 point on a share nine times in ten, but another choice of orbitals often changes a share by 10 to 60% of itself, and typically moves a centre by 0.1 eV, or by 0.3 for an early metal's d and 0.7 for a metal's p."}, "notes": ["Our DFT code projects the states on free atoms' orbitals, made orthogonal by Löwdin's method, and our own script averages over energy, so counts and shares are approximate.", "A shell's centre is the mean energy of the middle 80% of its filled states, over all its element's atoms, and its marks are the means around their 10% and 90% points. Its count includes its share of the bonds, so a formally empty shell has one too.", "Energies are from the valence-band top, and states are counted down to −12 eV, or −17 for Rb 4p, Ce 5d, Nd 5d and Se 4p. A shell may have gaps between its marks, so its centre is a mean and needn't be a level. Weight in a distant band can pull a mark far out, and the centre too.", "The shares of the highest filled and the lowest empty state are means over any states that are degenerate with them. Those within 0.3 eV can differ, since a flatter band nearby can outweigh that state.", "The rest of the states lies in shells that aren't named, such as most elements' outer s, or in no orbital, as between the atoms. Most metals' empty p shells aren't projected on, so their neighbours' counts and shares take in part of that weight.", "The d shells of Ce and Nd are wide enough to take in part of the neighbours' states, so their weight in the filled states can be too high.", "These states are calculated without spin–orbit coupling, which would split Ce 4f, Rb 4p and Se 4p.", "The remaining notes are on the crystal's structure and ground state.", "Nd is calculated as trivalent, with its 4f electrons held in the core, so their moment and levels are left out. Its PAW file is pslibrary's, regenerated with an added f projector that was set by agreement with VASP.", "r²SCAN leaves the 4f electron of trivalent Ce at the Fermi level, which can make an insulator a metal. A partly filled 4f shell has several states in r²SCAN, and a calculation can end in one that is up to 0.1 eV per atom above the lowest.", "r²SCAN+rVV10 can choose the wrong magnetic order, or give one to a crystal that really has none."], "caution": "The crystal's structure or ground state is in some doubt; see the notes after the results.", "values": {"filled_shells": {"Rb 4p": {"electrons_per_atom": 6.0, "centre_eV": -11.64, "lower_mark_eV": -12.1, "upper_mark_eV": -11.5}, "Ce 5d": {"electrons_per_atom": 1.7, "centre_eV": null, "lower_mark_eV": null, "upper_mark_eV": -2.4}, "Ce 4f": {"electrons_per_atom": 1.2, "centre_eV": -0.2, "lower_mark_eV": -2.0, "upper_mark_eV": 0.0}, "Nd 5d": {"electrons_per_atom": 1.8, "centre_eV": null, "lower_mark_eV": null, "upper_mark_eV": -2.4}, "Se 4p": {"electrons_per_atom": 4.9, "centre_eV": -2.63, "lower_mark_eV": -3.5, "upper_mark_eV": -1.8}}, "shares_within_0.3_eV_of_the_valence_band_top_percent": {"Ce 4f": 99}, "shares_within_0.3_eV_of_the_conduction_band_bottom_percent": {"Ce 4f": 81, "Nd 5d": 8, "Ce 5d": 5, "Se 4p": 3, "the rest": 4}, "shares_of_the_highest_filled_state_percent": {"Ce 4f": 100}, "shares_of_the_lowest_empty_state_percent": {"Nd 5d": 47, "Ce 5d": 29, "Se 4p": 6, "the rest": 18}}, "structure": {"cell": {"a": 7.559, "b": 4.364, "c": 8.286, "beta": 107.69}, "sites": [["Rb", "1a", 0, 0, 0], ["Rb", "1e", 0.5, 0.5, 0], ["Ce", "1f", 0, 0.5, 0.5], ["Nd", "1g", 0.5, 0, 0.5], ["Se", "2m", 0.236, 0, 0.7033], ["Se", "2n", 0.2669, 0.5, 0.2966]], "relaxed_in": "r²SCAN+rVV10", "starting_structure": "a calculated one from the Alexandria database"}, "ground_state": {"method": "r²SCAN+rVV10", "program": "our DFT code", "energy_above_hull_meV_per_atom": 0, "magnetic_order_without_the_4f_moments_of_Nd": "antiferromagnetic", "kind_of_order_is_decided_in_this_method": false}, "notes_on_the_results": {"notes": ["Part of Ce 5d lies far down, among the s bands, which pull its lower mark down to −11.6 eV, and can pull its centre too, which comes out at −3.71 eV, so neither is given as a value.", "Part of Nd 5d lies far down, among the s bands, which pull its lower mark down to −10.7 eV, and can pull its centre too, which comes out at −3.54 eV, so neither is given as a value.", "The highest energy at which Rb 4p holds most of the states is −11.26 eV, and the next band begins 7.10 eV above that.", "The remaining notes are on the crystal's structure and ground state.", "The magnetic order is undecided, since the lowest states are too close to rank with confidence.", "The gap depends on the order: in r²SCAN+rVV10 and on the same k-points, another state, with a net moment of 1.0 μB per formula unit, has a gap that is 0.06 eV narrower.", "Beside the open 4f shell of trivalent Ce, the gap in r²SCAN+rVV10 usually opens at the 4f levels, and one of this size was typically a third of HSE06's in our tests."]}, "run_times": {"this_property": ["Our DFT code, r²SCAN+rVV10 single point with density of states (16 atoms, 4×4×4 k-mesh, 8×8×8 k-mesh for the density of states, spin-polarised): 70 s on 16 vCPUs (AMD EPYC)."]}}